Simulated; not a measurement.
{"formula": "TiCoSb", "space_group": "F-43m", "property": "sound speeds, the Debye temperature, and rough estimates of the thermal conductivity", "method": {"name": "Christoffel's equation for sound, starting from the crystal as relaxed in OFR2", "program": "VASP 6.6.1", "run_in": "OFR2", "by_quantity": ["Debye temperature, longitudinal speed of sound, transverse speed of sound: OFR2, from the elastic constants"], "in_general": "The elastic constants, from strained cells in the ground state's own method, give the speeds and the Debye temperature. Cahill's model gives the conductivity of a glass, and Slack's formula a rough one for the crystal, with no scattering calculated and the anharmonicity guessed from Poisson's ratio. In our test on 51 measured crystals, with r²SCAN's elastic constants, Slack's was typically off by a factor of 2.6, either way. The ground state's own program gives the stresses. Our own scripts fit the elastic constants to them, and apply the published formulas."}, "structure": {"cell": {"a": 5.83}, "sites": [["Ti", "4a", 0, 0, 0], ["Co", "4c", 0.25, 0.25, 0.25], ["Sb", "4b", 0.5, 0.5, 0.5]], "relaxed_in": "OFR2", "starting_structure": "a calculated one from the Materials Project"}, "values": {"longitudinal_sound_speed_of_a_polycrystal_in_km/s": 5.9, "shear_sound_speed_of_a_polycrystal_in_km/s": 3.29, "Debye_mean_of_the_sound_speeds_in_km/s": 3.66, "highest_sound_speed_in_any_direction_in_km/s": 6.12, "lowest_sound_speed_in_any_direction_in_km/s": 3.11, "acoustic_impedance_of_a_polycrystal_in_MRayl": 45.2, "Debye_temperature_from_the_elastic_constants_in_K": 428, "least_lattice_thermal_conductivity_at_300_K_by_Cahill's_model_in_W/(m_K)": 0.94, "lattice_thermal_conductivity_at_300_K_by_Slack's_formula_in_W/(m_K)": 29.2}, "notes_on_the_results": {"notes": ["Sound, from the elastic constants by VASP's OFR2: in a polycrystal 5.90 km/s lengthwise and 3.29 in shear, from a bulk modulus of 156 GPa, a shear modulus of 82.9 GPa and a density of 7.66 g/cm³. Its acoustic impedance is 45.2 MRayl.", "The three waves' speeds in km/s are 6.12, 3.11 and 3.11 along a. Over all directions they range from 3.11 to 6.12.", "Debye temperature: 428 K, from a mean speed of 3.66 km/s, which is over the single crystal's directions and weights the slowest waves most.", "Cahill's model gives 0.94 W/(m K) at 300 K for the conductivity that its lattice would have as a glass, which is roughly the least that it could have.", "Slack's formula gives 29 W/(m K) at 300 K, for 3 atoms in the primitive cell and a Grüneisen parameter of 1.62, which is only guessed from Poisson's ratio, 0.27. No scattering of phonons was calculated."]}, "run_times": {"this_calculation": ["The learned potential PET-OMat, finite-difference Hessian to precondition DFT's relaxation, 2 runs (3 atoms): 9 s each on 4 vCPUs (Intel Xeon).", "VASP, OFR2 relaxation in a fixed cell for the elastic constants, 2 runs (3 atoms, 7×7×7 k-mesh, 3 steps): 1.8 to 1.9 min each on 16 vCPUs (AMD EPYC).", "Together these used 61 vCPU-minutes."]}}